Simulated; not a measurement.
{"formula": "CoSi", "space_group": "P2_13", "property": "relaxed structure and ground state", "method": {"name": "HSEsol", "program": "dft", "in_general": "The crystal is relaxed with density functional theory in a plane-wave PAW code, using HSEsol, a hybrid of PBEsol with a quarter of exact exchange at short range, with spin. DFT starts from a learned potential's guess (PET-MAD or PET-OMat) where that lies near the starting structure, and from the starting structure too where the guess goes far. A few collinear magnetic orders are tried wherever a moment survives, and the relaxation keeps the starting symmetry unless such an order lowers it. All this is at 0 K, for perfectly ordered crystals, without zero-point energy, spin–orbit coupling, a Hubbard U or long-range dispersion forces. Here r²SCAN relaxes each crystal first and searches its magnetic orders. HSEsol then relaxes it again on a coarser k-mesh, and its energy is corrected to the usual mesh by the change that r²SCAN shows between the two. In HSE06, where we tested it, that leaves an error of about 2 meV per atom in an insulator, and up to 20 in a metal. Where both functionals give a crystal no moments and a gap of over 0.15 eV, and r²SCAN shows that the coarser mesh displaces its structure, that is corrected in the same way.", "caveats": ["The hcp Co that was compared keeps the crystal's symmetry. In our tests in HSE06, a state of its d orbitals with lower symmetry lay up to 0.11 eV per atom below that, though still above fcc Co.", "HSEsol keeps HSE06's screening length, which HSE06's authors chose partly by its agreement with 13 solids' measured band gaps."]}, "notes": ["HSEsol began from r²SCAN's result, and ran on a coarser k-mesh. Its energy is corrected to the usual mesh by the change that r²SCAN shows between the two, which in a metal leaves it uncertain by 5 to 20 meV per atom.", "The hcp Co that was compared keeps the crystal's symmetry. In our tests in HSE06, a state of its d orbitals with lower symmetry lay up to 0.11 eV per atom below that, though still above fcc Co."], "caution": "Some of these results are doubtful; see the notes after them.", "structure": {"cell": {"a": 4.333}, "sites": [["Co", "4a", 0.105, 0.105, 0.105], ["Si", "4a", 0.4072, 0.4072, 0.4072]], "relaxed_in": "HSEsol", "starting_structure": "a measured one from the Crystallography Open Database", "before_relaxation": {"space_group": "P2_13", "cell": {"a": 4.438}, "sites": [["Co", "4a", 0.11, 0.11, 0.11], ["Si", "4a", 0.407, 0.407, 0.407]]}}, "values": {"volume_Å3_per_atom": 10.17, "density_g_per_cm3": 7.1, "formation_energy_eV_per_atom": -0.419, "band_gap_eV": 0.0, "magnetic_order": "none"}, "measured": ["Measured at an unlisted temperature: a = 4.438 Å (Boren, Arkiv foer Kemi, Mineralogi och Geologi, A 11, 1, 1933; COD 1010036). Cells that old were often given in kX units, and so may be 0.2% too short. The relaxed volume is 6.9% smaller. In the measured cell, the relaxed fractional coordinates put every atom within 0.04 Å of its measured place."], "notes_on_the_results": {"notes": ["Relaxed CoSi: space group P2_13, 8 atoms in the primitive cell, 10.17 Å³ per atom, 7.10 g/cm³", "Neighbours: Co has 7 Si (1 at 2.27, 3 at 2.28 and 3 at 2.38 Å) and 6 Co at 2.66 Å. Si has 7 Co (1 at 2.27, 3 at 2.28 and 3 at 2.38 Å) and 6 Si at 2.68 Å.", "Formation energy: −0.419 eV per atom, from ferromagnetic fcc Co (space group Fm-3m; HSEsol puts this form 172 meV per atom lower than hcp Co) and Si (space group Fd-3m).", "Magnetism: no moments. No lower state with moments came from a search in r²SCAN, or from a start with high spins in HSEsol.", "A second start, with a U on the open shells, didn't converge in at least one of the states that were compared. So a lower state may have been missed, which can lie 0.2 eV per atom below this one.", "r²SCAN had relaxed the crystal to 10.53 Å³ per atom.", "Band gap (HSEsol): none, so it is a metal."]}, "run_times": {"this_calculation": ["The learned potential PET-OMat, first guess at the structure, which DFT may not use (8 atoms): 12 s on 4 vCPUs (AMD EPYC).", "r²SCAN single point, 8 runs (8 atoms): from 3 s (128 k-points) to 33 s (432 k-points, spin-polarised, light settings) on 4 vCPUs, summing to 2.0 min.", "r²SCAN single point, 4 runs (16 atoms, spin-polarised, light settings): from 9 s (6×6×6 k-mesh) to 13 s (216 k-points) on 16 vCPUs (Intel Xeon), summing to 45 s.", "r²SCAN relaxation (8 atoms, 432 k-points, 8 steps): 22 s on 4 vCPUs (Intel Xeon).", "HSEsol single point, 2 runs (8 atoms, 128 k-points): 12 s and 36 s (spin-polarised) on 16 vCPUs (AMD EPYC).", "HSEsol single point, with its SCF unconverged, 2 runs (8 atoms, 128 k-points, spin-polarised): 12 to 24 s each on 16 vCPUs (AMD EPYC).", "HSEsol relaxation (8 atoms, 128 k-points, 5 steps): 65 s on 16 vCPUs (AMD EPYC).", "Together these used 62 vCPU-minutes."]}}